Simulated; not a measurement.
{"formula": "Ga8Al", "space_group": "I4/mmm", "property": "optical response and colour of a metal", "method": {"name": "r²SCAN", "program": "dft", "known_error": "In our tests on 21 metals, its reflectance near 633 nm missed the measured one by 4 percentage points in the median, but by 19 to 28 in copper, TiN and AuAl₂, and in an earlier test by 38 in VN."}, "notes": ["The spectrum is that of independent particles, without local fields or spin–orbit coupling. The free electrons' damping isn't calculated, but taken as 0.1 eV. The transitions between bands are smeared by 0.1 eV, and their lifetimes, which would smooth peaks and dips, are left out.", "A reflectance is a flat surface's at normal incidence, and the colour is that of its mirror reflection in daylight. They and ε are means over polarisations. The film is free-standing and has that mean ε, and the sunlight is AM1.5G. The sphere is far smaller than the wavelength, and a value for a range is a mean over photon energy.", "The lowest plasmon is taken as the first energy at which ε₁ rises through zero with an ε₂ under 2, or under 5 if that zero is sharp. The strongest peak of energy loss can lie far higher. Over 8 eV ε₁ often grazes zero, so the plasmon can be many eV wide, and another zero could have counted. Its energy hasn't been tested against measurement."], "caution": "The crystal's structure or ground state is in some doubt; see the notes after the results.", "structure": {"cell": {"a": 10.798, "c": 2.756}, "sites": [["Ga", "8h", 0.3352, 0.3352, 0], ["Ga", "8i", 0.3334, 0, 0], ["Al", "2a", 0, 0, 0]], "relaxed_in": "r²SCAN", "starting_structure": "a calculated one from the Alexandria database"}, "values": {"unscreened_plasma_energy_of_free_electrons_eV": 11.8, "least_unscreened_plasma_energy_over_polarisations_eV": 11.36, "polarisation_of_plasmon_and_onset": "along c", "lowest_plasmon_eV": 13.83, "interband_onset_eV": null, "reflectance_percent": {"450 nm": 93, "550 nm": 92, "633 nm": 90, "650 nm": 90}, "permittivity_at_633_nm": {"ε1": -51, "ε2": 20}, "interband_ε2": {"0.5 eV": 154, "0.75 eV": 47, "1 eV": 24, "1.25 eV": 16, "1.5 eV": 14, "2 eV": 17, "3 eV": 3.9, "5 eV": 1.2}, "plasmonic_quality_−ε1/ε2_at_633_nm": 2.6, "colour_CIELAB": {"L*": 97, "a*": -1, "b*": -1, "C*": 1}, "sunlight_absorbed_by_an_opaque_piece_percent": 6, "daylight_through_a_10_nm_film_percent": 9, "width_of_hyperbolic_range_eV": 0.0, "absorption_of_a_small_sphere_in_water_um2_per_um3": {"400 to 700 nm": 2.1, "700 to 1350 nm": 0.46}, "mean_interband_ε2_from_800_to_2500_nm": 38}, "ground_state": {"method": "r²SCAN", "program": "dft", "energy_above_hull_meV_per_atom": 151, "magnetic_order": "none"}, "notes_on_the_results": {"notes": ["The free electrons' plasma energy is 11.80 eV (11.4 across c and 12.6 along c). The plasmon is given for light polarised along c, where the crystal conducts best. With the transitions between bands, the lowest plasmon lies at 13.83 eV, where that polarisation's ε₁ rises through zero and ε₂, with the free electrons' part, is 0.02.", "Up to 8 eV, the mean ε₂ of the transitions between bands has a local peak of 18 at 1.9 eV. For light polarised along c, the ε₂ of the transitions between bands is already over 1 at 0.3 eV, the lowest energy that is looked at, so no onset is given. But it falls under 1 higher up. Counting only energies below 5 eV, it stays there longest from 2.73 eV, and that stretch lasts up to 21 eV, as far as is looked. A clear window, in which it stays under 1 just above the plasmon, is looked for only where the plasmon lies under 5 eV.", "At 633 nm, by axis, ε is −44 + 27i across c and −64 + 4.9i along c. Depending on the polarisation, it reflects 86% across c and 98% along c, a contrast of 12 points.", "The absorption of a small sphere of it in water has no strong, clear peak between 0.5 and 5 eV, but rises to 29 μm² per μm³ by 5 eV. The sphere's plasmon needs ε₁ near −3.5 and a small ε₂.", "The remaining notes are on the crystal's structure and ground state.", "The crystal's relaxation moved far from the starting structure.", "Another structure of this formula, one from Alexandria in space group P-1, lies 39 meV per atom below the crystal."]}, "run_times": {"this_property": ["r²SCAN single point with independent-particle optics (9 atoms, 648 k-points, 105 bands, k·p interpolation between the k-points): 2.9 min on 4 vCPUs (Intel Xeon)."]}}